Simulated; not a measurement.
{"material": "amorphous SiO₂/largely crystalline HfO₂ with an oxide layer of 75% Nb and 25% Te", "family": "dipole layers between amorphous silica and largely crystalline hafnia", "design": {"dopant": "Te", "codopant": "Nb", "share": 75}, "added_cations_1e14_per_cm2": {"Nb": 5.44, "Te": 1.81}, "method": "Learned potentials made this structure. NEP89 quenched the two films, and PET-MAD relaxed them, and then, with every mass set to 25 u, melted the middle of the stack at 5000 K, held it at 3200 K for 4.5 ps, cooled it to 1400 K in 9 ps and then to 100 K, and relaxed it. r²SCAN at 500 eV (PAW, Γ point, dipole correction) then relaxed it for up to 12 steps, towards 0.12 eV/Å. Atoms tagged 0 stayed where the potentials put them, and those tagged 2 moved as one body. The undoped stacks' and crystalline oxides' values were calculated beforehand in the DFT code, with the same PAW files. A threshold shift is the vacuum step of a blank, which is the same stack with a layer of HfO₂, less this stack's.", "check_against_measurements": "This method missed its check: for six elements, differences between mean shifts were 0.32 V off, where 0.25 was allowed and predicting no change gives 0.44. That supports a large change's direction, and not its size. The other quantities are unchecked. No measured shift was compared for Nb. No measured shift was compared for Te.", "limits": "There is no silicon channel, gate metal or fixed charge, and the layer was put at the interface by hand. The potentials have no explicit long-range electrostatics. PET-MAD's energies favour large dipoles more than r²SCAN's do, so it probably exaggerates differences between layers. The slab's free faces can set its gap. The melt's height is fixed by an assumed volume for each oxide, which the added thickness mostly repeats.", "note": "This is one small glass. Its step scatters from glass to glass by 0.6 to 1.2 V, depending on the layer, so only the mean of many is a prediction. A state's shares are as the DFT code divides it among the atoms, and another division would give other shares.", "zero_of_the_shifts": "The blank only adds HfO₂ to HfO₂, which should shift nothing, yet its vacuum step lies 0.26 ± 0.05 V from that of the stack with no layer, for an unknown cause. So the zero of these shifts is unsure by about that much, and those from the blank were mostly more negative than the measured ones.", "threshold_shift_of_all_cells_V": {"mean": -0.487, "standard_error": 0.064, "cells": 126, "mean_from_the_stack_with_no_layer": -0.21}, "r2SCAN": {"vacuum_step_hafnia_less_silica_eV": -1.515, "slab_gap_eV": 2.501, "highest_filled_state_shares": {"Si": 0.02, "O": 0.73, "Hf": 0.02, "Te": 0.21, "Nb": 0.02}, "lowest_empty_state_shares": {"Si": 0.01, "O": 0.32, "Hf": 0.02, "Te": 0.05, "Nb": 0.59}, "threshold_shift_V": -0.397, "largest_force_left_eV_per_angstrom": 0.057, "dopants": {"Nb": {"effective_coordination_number": 4.52, "oxygen_bond_angstrom": 1.917, "share_of_its_oxygens_on_Si": 0.12, "share_of_its_oxygens_on_Hf": 0.6}, "Te": {"effective_coordination_number": 3.67, "oxygen_bond_angstrom": 1.97, "share_of_its_oxygens_on_Si": 0.5, "share_of_its_oxygens_on_Hf": 0.25}}, "Si_O_Si_bridges": 44, "oxygens_on_one_Si": 8, "O_O_bonds": 0}, "structure_from_the_learned_potentials": {"cell_angstrom": [10.5, 10.5, 30.0], "elements": "Si Si O O O O Si Si O Si Si Si O O Si O O O O O Si Si Si O Si Si O O Si Si O Si O O O O O Si Si O O O O O O O O O O O Si O Si O O O Si O O O Si O O O O O O O O Si Si O O O O O O O O Hf Hf O Hf Hf O O Hf O O Hf Hf O O O Hf O O O O O O O Hf O O Hf Hf Hf Hf O O Hf Hf O O O Hf Hf O O O O O O Hf O O Hf Hf O O O O Hf O O Hf O O O Hf O Hf O Te O O O O O Nb Te Nb O O O O Nb O Nb O Nb O O O O Nb O O O O", "tags": "010100010111011111010101011000001110111100011011101101011010000110011010122222112222222112211212121211111112222112212221112122121212211111221111111111111111111111111111111", "positions_angstrom": [[0.085, 1.847, 6.35], [0.982, 8.049, 9.337], [5.733, 1.923, 9.012], [1.491, 3.231, 11.552], [9.48, 2.924, 5.719], [9.494, 8.159, 6.29], [8.336, 3.964, 6.346], [0.833, 8.8, 12.435], [6.788, 7.422, 6.06], [3.054, 2.862, 11.427], [6.877, 1.246, 9.936], [3.473, 10.451, 12.659], [6.843, 3.628, 5.771], [4.881, 8.063, 9.634], [5.574, 8.982, 10.78], [3.928, 3.824, 12.405], [5.474, 4.389, 14.56], [0.318, 6.057, 20.901], [8.656, 5.58, 6.241], [9.432, 6.111, 17.403], [0.212, 9.227, 6.641], [10.43, 3.563, 11.502], [4.4, 2.756, 8.617], [7.906, 4.505, 15.803], [8.275, 7.118, 6.722], [8.893, 6.992, 9.678], [1.019, 8.708, 10.811], [4.267, 8.167, 5.278], [3.259, 9.254, 6.029], [3.869, 7.798, 8.397], [1.657, 8.867, 5.917], [5.261, 3.991, 6.032], [7.55, 3.204, 13.625], [8.794, 8.197, 10.806], [0.637, 7.287, 13.039], [4.216, 2.88, 5.407], [4.428, 9.603, 11.679], [7.991, 2.071, 12.587], [7.81, 7.221, 11.711], [3.589, 3.199, 9.932], [1.594, 2.156, 5.801], [10.28, 0.24, 6.154], [2.362, 7.375, 8.825], [6.517, 10.163, 10.149], [2.167, 9.526, 12.94], [8.092, 7.309, 8.342], [8.367, 1.484, 9.314], [3.165, 1.305, 11.802], [9.936, 3.653, 9.971], [3.715, 9.208, 7.599], [6.809, 3.598, 15.003], [6.393, 7.962, 11.789], [5.203, 6.975, 5.958], [8.507, 6.808, 13.112], [8.313, 3.641, 7.926], [9.53, 2.406, 12.194], [3.998, 4.042, 14.002], [0.012, 2.103, 7.951], [10.449, 6.774, 9.333], [4.516, 6.73, 7.397], [3.172, 1.799, 6.078], [5.078, 5.465, 5.332], [3.427, 1.845, 7.689], [10.209, 5.01, 12.161], [7.972, 5.983, 10.612], [3.462, 0.288, 5.521], [4.916, 3.97, 7.644], [4.157, 0.236, 14.061], [6.941, 2.041, 11.355], [9.313, 2.744, 8.82], [10.01, 6.142, 13.276], [0.502, 9.185, 8.259], [6.704, 10.22, 15.787], [4.298, 4.31, 22.909], [1.821, 2.555, 24.666], [4.63, 6.06, 24.72], [9.88, 2.552, 24.721], [1.821, 6.057, 24.667], [8.157, 9.519, 21.014], [7.466, 1.069, 17.182], [3.187, 9.556, 23.194], [7.07, 9.558, 24.665], [5.775, 7.806, 24.295], [0.524, 4.302, 24.296], [4.298, 0.808, 22.91], [1.77, 7.807, 22.708], [0.523, 7.803, 24.295], [1.243, 5.755, 16.774], [1.987, 0.759, 15.991], [0.526, 0.803, 24.296], [8.438, 9.556, 23.193], [5.464, 4.345, 19.026], [8.174, 2.588, 21.036], [9.55, 0.804, 22.908], [4.238, 2.66, 19.167], [7.02, 7.803, 22.708], [3.247, 0.735, 19.246], [1.821, 9.555, 24.666], [2.876, 9.488, 21.067], [7.072, 6.058, 24.668], [8.572, 0.859, 19.197], [5.66, 9.667, 20.574], [6.726, 4.288, 20.619], [8.172, 5.999, 21.098], [6.032, 1.282, 18.605], [1.556, 7.835, 20.608], [1.602, 4.295, 20.605], [3.186, 6.059, 23.194], [5.773, 0.806, 24.296], [4.629, 9.556, 24.72], [7.068, 2.555, 24.665], [4.115, 9.406, 19.269], [9.304, 9.36, 19.221], [9.881, 6.054, 24.718], [1.77, 4.306, 22.71], [8.232, 4.398, 19.212], [8.437, 2.553, 23.194], [8.437, 6.054, 23.193], [4.627, 2.559, 24.722], [0.439, 9.7, 20.448], [5.658, 2.499, 20.811], [8.275, 7.563, 19.274], [9.548, 4.302, 22.91], [2.935, 2.596, 21.002], [3.187, 2.558, 23.193], [7.02, 0.805, 22.709], [0.429, 2.526, 20.845], [5.772, 4.307, 24.297], [9.499, 2.704, 19.411], [7.017, 4.307, 22.71], [0.666, 1.504, 18.546], [1.77, 0.808, 22.709], [9.548, 7.805, 22.906], [6.76, 7.825, 20.597], [9.325, 0.552, 15.612], [5.635, 6.105, 20.833], [6.875, 0.876, 20.533], [2.958, 4.364, 19.163], [4.299, 7.808, 22.907], [9.88, 9.553, 24.72], [1.683, 0.867, 20.547], [2.883, 6.085, 21.037], [4.227, 6.001, 19.307], [10.137, 5.374, 14.702], [8.628, 9.73, 14.317], [6.462, 2.355, 15.952], [0.178, 4.405, 19.027], [2.917, 7.767, 19.122], [9.763, 8.069, 15.479], [7.682, 9.527, 17.894], [9.692, 4.549, 16.342], [3.948, 1.274, 15.839], [0.39, 1.343, 16.681], [5.564, 7.764, 18.861], [10.113, 9.713, 13.042], [6.231, 7.402, 15.776], [7.862, 0.604, 13.244], [9.447, 5.964, 19.541], [0.188, 7.572, 18.971], [0.342, 7.82, 16.86], [0.541, 3.11, 16.045], [6.132, 8.717, 16.891], [4.411, 9.465, 17.263], [3.092, 5.349, 14.388], [3.69, 2.574, 17.284], [2.056, 8.048, 16.004], [2.802, 6.291, 16.001], [0.054, 9.61, 17.514], [4.09, 6.064, 17.216], [3.382, 2.716, 14.68], [9.017, 2.569, 17.319]]}, "structure_after_r2SCAN": {"cell_angstrom": [10.5, 10.5, 30.0], "elements": "Si Si O O O O Si Si O Si Si Si O O Si O O O O O Si Si Si O Si Si O O Si Si O Si O O O O O Si Si O O O O O O O O O O O Si O Si O O O Si O O O Si O O O O O O O O Si Si O O O O O O O O Hf Hf O Hf Hf O O Hf O O Hf Hf O O O Hf O O O O O O O Hf O O Hf Hf Hf Hf O O Hf Hf O O O Hf Hf O O O O O O Hf O O Hf Hf O O O O Hf O O Hf O O O Hf O Hf O Te O O O O O Nb Te Nb O O O O Nb O Nb O Nb O O O O Nb O O O O", "tags": "010100010111011111010101011000001110111100011011101101011010000110011010122222112222222112211212121211111112222112212221112122121212211111221111111111111111111111111111111", "positions_angstrom": [[0.085, 1.847, 6.35], [0.99, 8.068, 9.345], [5.733, 1.923, 9.012], [1.512, 3.383, 11.548], [9.48, 2.924, 5.719], [9.494, 8.159, 6.29], [8.336, 3.964, 6.346], [0.818, 8.908, 12.41], [6.788, 7.422, 6.06], [3.062, 2.966, 11.427], [6.878, 1.286, 9.96], [3.447, 10.556, 12.663], [6.843, 3.628, 5.771], [4.863, 8.105, 9.647], [5.532, 9.037, 10.799], [3.956, 3.928, 12.391], [5.534, 4.529, 14.53], [0.388, 6.257, 20.927], [8.656, 5.58, 6.241], [9.531, 6.272, 17.408], [0.212, 9.227, 6.641], [10.441, 3.661, 11.479], [4.4, 2.756, 8.617], [7.971, 4.68, 15.776], [8.275, 7.118, 6.722], [8.876, 7.035, 9.695], [1.039, 8.781, 10.796], [4.267, 8.167, 5.278], [3.259, 9.254, 6.029], [3.869, 7.798, 8.397], [1.657, 8.867, 5.917], [5.261, 3.991, 6.032], [7.612, 3.37, 13.588], [8.763, 8.267, 10.794], [0.623, 7.396, 13.01], [4.216, 2.88, 5.407], [4.382, 9.674, 11.688], [8.024, 2.196, 12.578], [7.784, 7.302, 11.718], [3.602, 3.238, 9.924], [1.594, 2.156, 5.801], [10.28, 0.24, 6.154], [2.362, 7.375, 8.825], [6.502, 10.214, 10.206], [2.126, 9.655, 12.951], [8.092, 7.309, 8.342], [8.371, 1.495, 9.336], [3.138, 1.41, 11.812], [9.94, 3.688, 9.949], [3.715, 9.208, 7.599], [6.883, 3.762, 14.971], [6.362, 8.03, 11.812], [5.203, 6.975, 5.958], [8.5, 6.913, 13.121], [8.313, 3.641, 7.926], [9.57, 2.49, 12.19], [4.049, 4.199, 13.979], [0.012, 2.103, 7.951], [10.44, 6.808, 9.388], [4.516, 6.73, 7.397], [3.172, 1.799, 6.078], [5.078, 5.465, 5.332], [3.427, 1.845, 7.689], [10.175, 5.101, 12.141], [7.946, 6.049, 10.642], [3.462, 0.288, 5.521], [4.916, 3.97, 7.644], [4.131, 0.372, 14.062], [6.96, 2.123, 11.36], [9.313, 2.744, 8.82], [10.006, 6.246, 13.248], [0.502, 9.185, 8.259], [6.778, 10.382, 15.806], [4.359, 4.508, 22.928], [1.883, 2.753, 24.686], [4.692, 6.258, 24.74], [9.941, 2.75, 24.74], [1.883, 6.255, 24.687], [8.234, 9.707, 21.028], [7.525, 1.251, 17.19], [3.249, 9.755, 23.213], [7.132, 9.756, 24.684], [5.837, 8.004, 24.314], [0.585, 4.5, 24.316], [4.359, 1.006, 22.929], [1.831, 8.005, 22.727], [0.584, 8.001, 24.314], [1.351, 5.926, 16.753], [2.061, 0.952, 16.018], [0.587, 1.001, 24.316], [8.5, 9.754, 23.213], [5.544, 4.545, 19.048], [8.247, 2.787, 21.054], [9.611, 1.002, 22.928], [4.315, 2.856, 19.169], [7.082, 8.001, 22.727], [3.32, 0.94, 19.276], [1.883, 9.753, 24.686], [2.949, 9.685, 21.088], [7.133, 6.256, 24.687], [8.642, 1.05, 19.221], [5.735, 9.872, 20.589], [6.802, 4.484, 20.631], [8.255, 6.191, 21.112], [6.115, 1.483, 18.621], [1.631, 8.038, 20.622], [1.682, 4.484, 20.623], [3.248, 6.257, 23.213], [5.834, 1.004, 24.315], [4.691, 9.754, 24.74], [7.129, 2.753, 24.685], [4.188, 9.613, 19.282], [9.375, 9.549, 19.218], [9.942, 6.252, 24.738], [1.832, 4.504, 22.73], [8.31, 4.587, 19.225], [8.498, 2.751, 23.214], [8.499, 6.252, 23.213], [4.689, 2.757, 24.741], [0.516, 9.892, 20.456], [5.729, 2.691, 20.823], [8.354, 7.749, 19.285], [9.609, 4.5, 22.929], [3.004, 2.795, 21.023], [3.249, 2.756, 23.213], [7.081, 1.003, 22.729], [0.498, 2.71, 20.861], [5.834, 4.505, 24.316], [9.574, 2.891, 19.432], [7.079, 4.506, 22.73], [0.73, 1.68, 18.556], [1.832, 1.006, 22.728], [9.61, 8.003, 22.926], [6.841, 8.029, 20.61], [9.41, 0.701, 15.607], [5.716, 6.31, 20.85], [6.95, 1.072, 20.551], [3.036, 4.552, 19.178], [4.36, 8.006, 22.926], [9.941, 9.752, 24.74], [1.755, 1.059, 20.567], [2.953, 6.279, 21.052], [4.301, 6.194, 19.33], [10.198, 5.532, 14.694], [8.668, 9.886, 14.332], [6.569, 2.517, 15.928], [0.263, 4.589, 19.064], [2.992, 7.97, 19.146], [9.853, 8.24, 15.493], [7.749, 9.719, 17.92], [9.753, 4.712, 16.33], [4.004, 1.448, 15.816], [0.45, 1.516, 16.694], [5.641, 7.969, 18.882], [10.078, 9.819, 12.991], [6.24, 7.59, 15.787], [7.883, 0.763, 13.307], [9.532, 6.153, 19.56], [0.269, 7.757, 18.985], [0.435, 7.992, 16.864], [0.591, 3.281, 16.033], [6.184, 8.896, 16.911], [4.478, 9.677, 17.289], [3.167, 5.518, 14.374], [3.803, 2.735, 17.278], [2.15, 8.233, 16.018], [2.905, 6.479, 15.988], [0.138, 9.789, 17.526], [4.156, 6.252, 17.243], [3.429, 2.887, 14.688], [9.086, 2.746, 17.33]]}, "run_times": ["melt and quench of 2 cells with the learned potential PET-MAD, 64 runs (171 atoms): 3,088 to 7,959 s each on 4 vCPUs (AMD EPYC, Intel Xeon).", "r²SCAN relaxation, 128 runs (171 atoms): 127 to 1,144 s each on 16 vCPUs (AMD EPYC, Intel Xeon).", "HSE06 single point, 4 runs (171 atoms): 452 to 833 s each on 16 vCPUs (AMD EPYC, Intel Xeon)."]}